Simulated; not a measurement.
{"formula": "Ag9Au4Zn11", "space_group": "Cmmm", "property": "Mössbauer parameters", "of": {"nucleus": "197Au"}, "method": {"name": "r²SCAN", "program": "dft", "known_error": "Those of linear gold(I) were 11 to 38% too small, and those of square-planar gold(III) up to 1.9 mm/s off, most of all where the measured one is near zero."}, "notes": ["Spin–orbit coupling is left out, which can move the gradients at and beside Au. In our tests it moved some heavy elements' by next to nothing, and Bi's in Bi₂Se₃ by over half.", "The line was fitted to shifts from −1.47 to +2.45 mm/s, so one outside that range may be further off."], "structure": {"cell": {"a": 14.007, "b": 18.658, "c": 2.929}, "sites": [["Ag", "2a", 0, 0, 0], ["Ag", "8p", 0.1032, 0.2514, 0], ["Ag", "8p", 0.1342, 0.4202, 0], ["Au", "8p", 0.1483, 0.099, 0], ["Zn", "2c", 0.5, 0, 0.5], ["Zn", "4h", 0.2346, 0, 0.5], ["Zn", "4j", 0, 0.1444, 0.5], ["Zn", "4j", 0, 0.3486, 0.5], ["Zn", "8q", 0.2394, 0.3186, 0.5]], "relaxed_in": "r²SCAN", "starting_structure": "a calculated one from the Alexandria database"}, "values": {"sites": {"Au": {"isomer_shift_mm_per_s": null, "quadrupole_splitting_mm_per_s": 0.57, "Vzz_1e21_V_per_m2": 5.15, "asymmetry": 0.48, "Vzz_axis": "at 43° to its shortest bond (to Zn)"}}}, "ground_state": {"method": "r²SCAN", "program": "dft", "energy_above_hull_meV_per_atom": 33, "magnetic_order": "none"}, "notes_on_the_results": {"notes": ["The parameters are for atoms at rest. Velocities are for the γ ray of 77.3 keV. The splitting has the sign of eQVzz, for the ground level's tabulated quadrupole moment Q of +547 mb (Stone, IAEA, INDC(NDS)-0833, 2021).", "At Au the isomer shift comes out as +2.62 mm/s.", "At Au, a coarser mesh of k-points changes the quadrupole splitting by 0.07 mm/s.", "By Löwdin's projections in the DFT code, Au's d orbitals hold 9.78 electrons, and dxy + dx²−y² − (dxz + dyz)/2 − dz² is −0.01, with z along the axis of Vzz. These counts move charge from anions to cations, so they compare only between sites with like neighbours, and to about 0.03 electron. A positive imbalance makes Vzz more positive, but uneven p orbitals, which aren't counted, often outweigh it.", "The isomer shift is against a source in Pt, from the density at the nucleus by a straight line that is fitted to the measured shifts of 12 sites. It misses those by nearly a fifth of their range, so the shift isn't given as a value."]}, "run_times": {"this_property": ["r²SCAN single point with electric field gradients (24 atoms, 528 k-points): 3.6 min on 16 vCPUs (Intel Xeon).", "r²SCAN single point with electric field gradients on a coarser k-mesh as a check (24 atoms, 264 k-points): 2.8 min on 4 vCPUs (Intel Xeon).", "r²SCAN single point (24 atoms, 264 k-points): 3.2 min on 16 vCPUs (Intel Xeon).", "Together these used 2.0 vCPU-hours."]}}